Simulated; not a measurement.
{"formula": "YSiF7", "space_group": "P2_1", "property": "band gap", "method": {"name": "HSE06, without phonons or spin–orbit coupling, but for the values that name the coupling", "program": "dft", "known_error": "In our tests on 19 halides to which it gave over 6 eV, HSE06 was 2 eV narrower than the measured gap on average."}, "notes": ["Coordinates of k are in the reciprocal axes of the conventional cell."], "values": {"band_gap_eV": 10.18, "gap_type": "indirect, but nearly direct", "valence_top_at": "Γ", "conduction_bottom_at": "zone-boundary point k = (0, 0, 0.5)", "least_direct_gap_eV": 10.2, "least_direct_gap_at": "Γ", "band_gap_with_spin_orbit_eV": 10.17}, "structure": {"cell": {"a": 5.729, "b": 5.166, "c": 7.67, "beta": 101.7}, "sites": [["Y", "2a", 0.1661, 0, 0.1878], ["Si", "2a", 0.3053, 0.0175, 0.719], ["F", "2a", 0.0843, 0.7998, 0.7121], ["F", "2a", 0.1048, 0.2628, 0.7015], ["F", "2a", 0.0969, 0.6333, 0.0366], ["F", "2a", 0.265, 0.0053, 0.4958], ["F", "2a", 0.3513, 0.035, 0.9438], ["F", "2a", 0.4849, 0.2812, 0.2627], ["F", "2a", 0.4802, 0.7415, 0.2799]], "relaxed_in": "r²SCAN", "starting_structure": "a guess, made by putting other elements into another crystal's structure, and relaxing or resizing it with learned potentials"}, "ground_state": {"method": "r²SCAN", "program": "dft", "energy_above_hull_meV_per_atom": 10, "band_gap_eV": 8.58, "magnetic_order": "none"}, "notes_on_the_results": {"notes": ["The gap with spin–orbit coupling is HSE06's, less the 0.01 eV that the coupling takes from the gap in r²SCAN on this structure.", "The remaining notes are on the crystal's structure and ground state.", "The crystal lies 10 meV per atom above another structure of this formula, one built by analogy with a form of YPtF₇, in space group P2_1/c."]}, "run_times": {"this_property": ["HSE06 single point with band energies (18 atoms, 24 k-points, bands at 2 k-points): 38 s on 16 vCPUs (Intel Xeon).", "r²SCAN+SOC single point with band energies (18 atoms, 48 k-points, with a search for the band edges): 6.1 min on 16 vCPUs (Intel Xeon).", "Together these used 1.8 vCPU-hours.", "Of these, the runs added for a study of the band edges with spin–orbit coupling used 98 vCPU-minutes."]}}